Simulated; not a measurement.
{"property": "capture of carriers at a defect's level", "host": "Hf₀.₅Zr₀.₅O₂ in hafnia's polar orthorhombic form, with Hf and Zr in alternate (001) planes", "formula": "HfZrO4", "space_group": "Pc", "defect": "Y on a site of Zr", "symbol": "Y_Zr", "level": "(0/-1)", "series": ["Capture at the levels of Y_Zr in Hf₀.₅Zr₀.₅O₂ in hafnia's polar orthorhombic form, with Hf and Zr in alternate (001) planes", "Capture at the (0/-1) level of Y_Zr in Hf₀.₅Zr₀.₅O₂ in hafnia's polar orthorhombic form, with Hf and Zr in alternate (001) planes, alone and with a neighbouring defect", "Capture at the (0/-1) level of defects on a site of Zr in Hf₀.₅Zr₀.₅O₂ in hafnia's polar orthorhombic form, with Hf and Zr in alternate (001) planes", "Capture at the (0/-1) level of Y on a cation's site, in several hosts"], "method": "Every value is calculated by DFT, and not measured, in our plane-wave PAW DFT code. Each is under its method's name: the screened hybrid HSE06; DD-r²SCAN, which is r²SCAN with a share of 1/ε∞ = 0.205 of unscreened exact exchange; the middle-range hybrid HISS; or plain r²SCAN, whose gap is too narrow. The cell has 144 sites, on r²SCAN's lattice, with one mean-value k-point and smooth cutoffs centred on 510 eV (HSE06 and HISS) and 540 eV (DD-r²SCAN and r²SCAN). Each charge's start came from a search of many sites, shapes and spins in r²SCAN and HSE06, on an earlier build. HSE06 relaxed those starts. To find two states that a downhill path joins, one charge's structure is then given the other charge and relaxed. Each method relaxed both states at those spins, and followed each along the line through the minima, with closed shells kept unpolarised. Lower electronic states were searched for at both minima's structures, and not at the other points. The points take a looser SCF tolerance than the default, which moved a test's energy by under 0.2 meV. Where the carrier leaves its orbital on the defect, the difference of the two curves is extended as a straight line. Levels have Kumagai and Oba's correction (Phys. Rev. B 89, 195205), and count from that method's own band edges. The ions beyond the cell are added, as a second vibration that a point charge displaces, to the relaxation energies, Huang–Rhys factors, light, barriers and cross-sections. Cross-sections follow Alkauskas, Yan and Van de Walle (Phys. Rev. B 90, 075202), on each method's anharmonic curves. All take HSE06's electron–phonon coupling with the bands within 26 meV of the edge, uncorrected for the cell's charge, and a point charge's Sommerfeld factor at HSE06's harmonic mean mass. That analysis is by our own code. There is no spin–orbit coupling, dispersion term, vibrational entropy or narrowing of the gap by vibrations.", "lab_check": {"result": "This kind missed most of the marks that were set before it was compared with measurements. Only its levels passed. The figures are HSE06's, mostly for Si, Ge and GaN, and no gate oxide or silicon nitride was checked.", "levels": "Passed in HSE06 and DD-r²SCAN, and missed in the other two. 55 of 57 were found, and missed by 0.13 eV on average (10% of the gap), and by up to 0.67. DD-r²SCAN's missed by 0.13, HISS's by 0.18 and r²SCAN's by 0.28. Differences within a host missed by 0.14 eV, which is 90% of their mean size, though those over 0.2 eV had the right sign in 93% of pairs. The only three in oxides (Ga₂O₃ and ZnO) were all about 0.4 eV too shallow (34 to 71% of their depth). HSE06's gaps of GaN and AlN are 8% too narrow, and the other hybrids' 5 to 16% too wide. Oxides' gaps may be further off.", "relaxation_energies": "Missed. 20 were too large by 0.17 eV on average (53% of the measured mean), as an offset and not a factor, and the other hybrids' were larger still. In GaN about 0.07 eV of that comes from how the measured ones are defined. Changes within a host were good to 28%, and those over 0.1 eV had the right sign in 96% of pairs. Ten phonon energies were 37% too low, largely as they leave out the ions beyond the cell.", "light": "Missed. All 16 energies were too low, by 0.45 eV on average (17%; DD-r²SCAN's missed by 12% and HISS's by 11%) and by up to 1.3 in ZnO, though changes over 0.2 eV within a host all had the right sign. Ten widths in GaN were within 11% on average, but their order was unreliable.", "cross_sections": "Missed badly. 30 of 44 got a value. The 16 that release under three times their relaxation energy were off by a median factor of 10, and by up to 10⁵. The other 14 were off by a median factor of about 6,000, and by up to 10¹⁰ or more, nearly all too low, as were all 7 at attractive centres.", "barriers": "Missed. The cross-sections' own had a value for only 11, which missed by 0.02 eV on average, or as much as their size. Of the 16 classical barriers on the curves, 8 were under 0.1 eV, and the rest were 0.12 to 2.3 eV. So a high barrier or a small cross-section here doesn't show that the real capture is slow."}, "known_error": "A random sample, of 69 levels of 25 defects, was repeated in HSE06 in a cell about twice as large, at one k-point. In gaps over 2 eV the levels moved by 0.3% of the gap on average, the relaxation energies by 1.5% of their mean and the barriers by 5% of theirs. In narrower gaps those were 1.3%, 7% and 27%, the last mostly in a few cases. Cross-sections typically moved under twofold, but at worst by over 10⁵ (in Ge). By the later, fuller set of those repeats, about one in nine distances between the minima, and one in seven Huang–Rhys factors, moved by 10% or more. Searching 26 crossings in all coordinates changed their barriers by about 20% of their mean, and lowered 5 by over 0.1 eV. In a small cell, VASP's HSE06 repeated 172 sums of the two relaxation energies to 0.3% of their mean in the wider gaps, and to 0.5% in the narrower. In one more it ended in another electronic state, and was 55% higher. A barrier that rests on an extended curve is rough. Searching 61 defects again, with three times the random moves, found a lower state at 7 of their 183 stable charges (4%).", "definitions": "Q is the mass-weighted distance along the straight line from the higher charge's minimum (x = 0) to the lower's (x = 1). A charge's relaxation energy is its energy at the other's structure above its own minimum. Its phonon energy is from the cell's curvature along Q about that minimum, and its Huang–Rhys factor counts the phonons in its relaxation. A barrier on the curves is the least classical energy at which the two states meet, with the carrier at its band's edge. Tunnelling or a crossing off the line can make a real activation energy far lower, and a repulsive centre's field adds to it. Marcus's is (released − λ)²/4λ, for the mean relaxation energy λ, where the two are within twofold. A capture is inverted if it releases more than the final charge's relaxation energy. Light's energies are vertical ones, between the level and that band's edge. They're given where they lie in the gap and both charges keep the carrier on the defect, and don't show that it glows. A width is at half height, for a Gaussian. It takes one vibration along the line for all those in the cell, and so is narrower than they would give wherever soft and stiff ones both take part. A cross-section is for direct capture by many phonons alone, into one final structure, and is the coefficient over √(3kT/m), with the density-of-states mass. It leaves out capture through excited or hydrogen-like states, other vibrations, Auger capture and light, so a real one can be far larger. The carrier is taken to be in its band, though many oxides trap holes by themselves. A host's atom between the sites, with an empty site beside it, has sometimes just swung aside by about 1 Å, with its bonds whole. A small v is a vacancy.", "notes_with_values_in_HSE06_unless_they_name_another_method": ["In this host HSE06 traps a hole with no defect, about 0.35 eV from its band's edge. So a defect binds one only by as much as its level is deeper than that.", "Some of these results are doubtful; see the notes after them."], "band_gap_eV": {"HSE06": 5.62, "DD-r²SCAN": 6.33, "HISS": 6.49, "r²SCAN": 4.47}, "level_above_valence_band_eV": {"HSE06": 0.6, "DD-r²SCAN": 0.98, "HISS": 1.08, "r²SCAN": 0.03}, "distance_between_the_minima_u½Å": {"HSE06": 3.01, "DD-r²SCAN": 3.16, "HISS": 3.32, "r²SCAN": 2.3}, "longest_move_of_an_atom_Å": {"HSE06": 0.17, "DD-r²SCAN": 0.15, "HISS": 0.17, "r²SCAN": 0.14}, "part_of_each_relaxation_energy_from_ions_beyond_the_cell_eV": 0.29, "states": [{"charge": 0, "net_spin_μB": 1, "structure_in_HSE06": "One Y lies on a 7-fold site of Zr, with 7 O at 2.15 to 2.38 Å.", "relaxation_is_a_rough_one_from_an_extended_curve_in": "HSE06, DD-r²SCAN and r²SCAN", "relaxation_energy_eV": {"HSE06": 0.96, "DD-r²SCAN": 1.09, "HISS": 1.26, "r²SCAN": 0.71}, "phonon_energy_meV": {"HSE06": 27, "DD-r²SCAN": 28, "HISS": 28, "r²SCAN": 21}, "Huang_Rhys_factor": {"HSE06": 28.0, "DD-r²SCAN": 33.0, "HISS": 38.0, "r²SCAN": 23.0}}, {"charge": -1, "net_spin_μB": 0, "structure_in_HSE06": "One Y lies on a 7-fold site of Zr, with 7 O at 2.16 to 2.36 Å.", "relaxation_energy_eV": {"HSE06": 1.33, "DD-r²SCAN": 1.34, "HISS": 1.43, "r²SCAN": 0.87}, "phonon_energy_meV": {"HSE06": 31, "DD-r²SCAN": 30, "HISS": 30, "r²SCAN": 30}, "Huang_Rhys_factor": {"HSE06": 37.0, "DD-r²SCAN": 38.0, "HISS": 41.0, "r²SCAN": 23.0}}], "electron_capture": {"reaction": "Y_Zr(0) + e⁻ → Y_Zr(-1)", "centre": "neutral", "energy_released_eV": {"HSE06": 5.02, "DD-r²SCAN": 5.35, "HISS": 5.41, "r²SCAN": 4.44}, "barrier_rests_on_an_extended_curve_in": "r²SCAN", "barrier_on_the_curves_eV": {"DD-r²SCAN": "over 2.5", "HISS": "over 2.5"}, "Marcus's_barrier_eV": {"HSE06": "over 2.5", "DD-r²SCAN": "over 2.5", "HISS": "over 2.5", "r²SCAN": "over 2.5"}, "emitted_light_eV": {"HSE06": 3.69, "DD-r²SCAN": 4.01, "HISS": 3.99, "r²SCAN": 3.56}, "its_width_at_0_K_eV": {"HSE06": 0.58, "DD-r²SCAN": 0.56, "HISS": 0.56, "r²SCAN": 0.52}, "doubts_on_the_cross_section": "In HSE06 the capture releases over three times its relaxation energy, where one vibration gives far too little, and other routes usually take over.", "direct_multiphonon_cross_section_at_300_K_cm²": {"HSE06": "under 1e-24", "DD-r²SCAN": "under 1e-24", "HISS": "under 1e-24", "r²SCAN": "under 1e-24"}, "in_HSE06": {"coupling_eV_per_u½Å": 0.0045, "coupling_taken_at": "Y_Zr(0)", "Sommerfeld_factor_at_300_K": 1.0}}, "hole_capture": {"reaction": "Y_Zr(-1) + h⁺ → Y_Zr(0)", "centre": "attractive", "energy_released_eV": {"HSE06": 0.6, "DD-r²SCAN": 0.98, "HISS": 1.08, "r²SCAN": 0.03}, "barrier_rests_on_an_extended_curve_in": "HSE06, DD-r²SCAN, HISS and r²SCAN", "barrier_on_the_curves_eV": {"HSE06": 0.04, "DD-r²SCAN": 0.0, "HISS": 0.01}, "Marcus's_barrier_eV": {"HSE06": 0.06, "DD-r²SCAN": 0.01, "HISS": 0.01, "r²SCAN": 0.18}, "absorbed_light_that_frees_the_carrier_eV": {"HSE06": 1.93, "DD-r²SCAN": 2.32, "HISS": 2.51, "r²SCAN": 0.9}, "doubts_on_the_cross_section": "A value over 1.7e-14 cm² passes what s-wave scattering allows at 300 K, so it only shows that the capture is very fast.", "direct_multiphonon_cross_section_at_300_K_cm²": {"HSE06": 1.1e-13, "DD-r²SCAN": 4.6e-13, "HISS": 3.3e-13, "r²SCAN": 3.9e-16}, "its_range_among_the_hybrids_in_decades": 0.6, "in_HSE06": {"coupling_eV_per_u½Å": 0.041, "coupling_taken_at": "Y_Zr(0)", "Sommerfeld_factor_at_300_K": 9.0, "coefficient_at_300_K_cm³_per_s": 8.2e-07, "cross_section_cm²": {"150 K": 1.7e-13, "450 K": 8.5e-14}, "its_activation_energy_near_300_K_eV": -0.02}}, "agreement_between_methods": {"the_level_lies": {"in the gap's lower half": "HSE06, DD-r²SCAN, HISS and r²SCAN"}, "the_lower_barrier_on_the_curves_is": {"the hole's": "HSE06, DD-r²SCAN, HISS and r²SCAN"}, "the_electron's_capture_is": {"inverted": "HSE06, DD-r²SCAN, HISS and r²SCAN"}, "the_hole's_capture_is": {"not inverted": "HSE06, DD-r²SCAN, HISS and r²SCAN"}, "range_of_λ_among_the_hybrids_as_percent_of_its_mean": 16}, "atoms_in_HSE06": {"orbital_that_takes_the_carrier": "By Löwdin's projections at x = 0.5 and one k-point, which can make like atoms differ, it has 50% on O7 (mostly p), 23% on O9 (mostly p) and 7% on O8 (mostly p), and 7% on the half of the atoms that is furthest from the defect.", "bonds_and_near_distances_that_change_most_Å_from_0_to_-1": ["O7–O9 2.39 → 2.68", "O9–Hf3 2.288 → 2.128", "O7–Hf2 2.113 → 1.999", "O7–Y1 2.378 → 2.273", "O11–Hf2 2.137 → 2.231", "O7–Hf1 2.164 → 2.076", "Hf1–O10 2.049 → 2.120"], "columns": "atom | place at x = 0, in Å from the defect's middle | move to x = 1, in Å | moments at x = 0 and 1, in μB | Bader charges likewise", "nearest_atoms": ["Y1 | 0.00 0.00 0.00 | 0.00 0.02 0.06 | 0.01 0.00 | 2.27 2.27", "O1 | 0.88 1.80 -0.77 | 0.00 0.00 0.01 | 0.00 0.00 | -1.38 -1.38", "O2 | 1.39 -1.06 1.36 | 0.03 -0.01 0.00 | 0.00 0.00 | -1.40 -1.40", "O3 | -1.16 -1.45 -1.29 | 0.00 0.01 0.01 | 0.00 0.00 | -1.40 -1.41", "O4 | -1.85 1.05 -0.78 | -0.02 0.00 0.02 | 0.01 0.00 | -1.36 -1.37", "O5 | 1.61 -1.07 -1.28 | 0.01 0.00 0.01 | 0.00 0.00 | -1.39 -1.39", "O6 | -1.31 -1.38 1.36 | -0.01 -0.03 0.00 | 0.00 0.00 | -1.39 -1.39", "O7 | -0.77 1.14 1.94 | 0.12 -0.10 0.05 | 0.62 0.00 | -0.98 -1.39", "O8 | 1.90 1.62 1.80 | 0.10 0.03 0.01 | 0.05 0.00 | -1.37 -1.39", "Hf1 | -2.39 -0.12 2.64 | 0.05 0.11 -0.04 | -0.01 0.00 | 2.77 2.77", "Hf2 | 0.34 2.81 2.60 | -0.04 -0.12 -0.02 | 0.00 0.00 | 2.77 2.77", "O9 | -3.10 1.63 1.84 | -0.15 0.04 0.01 | 0.25 0.00 | -1.24 -1.39", "O10 | -3.73 -1.04 3.88 | 0.01 0.03 -0.03 | 0.00 0.00 | -1.38 -1.39", "O11 | 1.55 4.06 3.84 | -0.01 -0.01 0.00 | 0.00 0.00 | -1.39 -1.39", "Hf3 | -4.97 2.71 2.60 | 0.00 -0.02 -0.02 | 0.01 0.00 | 2.77 2.77"]}, "curves_in_HSE06": {"columns": "x | Q in u½Å | the cell's energy in eV above its own minimum, of Y_Zr(0) | of Y_Zr(-1). Brackets mark a point that the curve leaves out, as one charge's electrons are changing their state there or before it, and a dash one that wasn't obtained.", "points": ["-1.69 | -5.07 | 2.616 | 7.516", "-1.26 | -3.78 | 1.411 | 5.305", "-0.84 | -2.52 | 0.610 | 3.510", "0.00 | 0.00 | 0.000 | 1.041", "0.25 | 0.75 | 0.049 | 0.587", "0.50 | 1.50 | 0.187 | 0.262", "0.75 | 2.26 | 0.390 | 0.066", "1.00 | 3.01 | (0.567) | 0.000", "1.37 | 4.11 | (0.698) | 0.142", "1.75 | 5.27 | – | 0.604", "2.14 | 6.43 | – | 1.405", "2.54 | 7.64 | – | 2.608"]}, "host_crystal": {"primitive_cell_Å": ["0.0000 5.0511 0.0000", "-0.0077 0.0000 5.0781", "5.2654 0.0000 -0.0080"], "supercell_matrix": [[-2, 1, -1], [1, -2, -1], [-1, -2, 1]], "nearest_image_Å": 12.5, "means_over_directions_in_r²SCAN": {"optical_permittivity": 4.88, "static_permittivity": 23.6, "mean_longitudinal_optical_phonon_meV": 83}, "masses_of_one_band_and_valley_in_HSE06": {"electron": {"density_of_states": 1.8, "harmonic_mean": 1.8}, "hole": {"density_of_states": 2.5, "harmonic_mean": 1.7}}}, "notes_on_the_results": {"notes_with_values_in_HSE06_unless_they_name_another_method": ["The search for starts, in HSE06 or r²SCAN, met a state well under its own lowest Y_Zr(0), at this charge or another, in which the host had rearranged further or another defect had formed. That state wasn't taken as a start.", "In HISS the carrier changes its orbital on the defect between the minima. The curves keep to one orbital, so barriers beyond that change are less sure.", "With no defect, this host traps two holes in HSE06 as an O–O bond, and this level is little deeper than that, if at all. "]}, "run_times": ["HSE06 relaxation and search for lower electronic states in our DFT code, 3 runs (144 atoms): 26 to 34 s each on one H100.", "HSE06 in our DFT code: both charges' relaxations, the points of both curves, and the searches for lower electronic states (144 atoms): 219 s on one H100.", "HSE06 relaxation of the perfect supercell, and band edges in the primitive cell, in our DFT code (144 atoms): 24 s on one H200.", "HSE06 electron–phonon couplings with the band edges in our DFT code (144 atoms): 108 s on one H100.", "DD-r²SCAN in our DFT code: both charges' relaxations, the points of both curves, and the searches for lower electronic states (144 atoms): 294 s on one H100.", "DD-r²SCAN relaxation of the perfect supercell, and band edges in the primitive cell, in our DFT code (144 atoms): 24 s on one H200.", "HISS in our DFT code: both charges' relaxations, the points of both curves, and the searches for lower electronic states (144 atoms): 341 s on one H100.", "HISS relaxation of the perfect supercell, and band edges in the primitive cell, in our DFT code (144 atoms): 34 s on one H200.", "r²SCAN in our DFT code: both charges' relaxations, the points of both curves, and the searches for lower electronic states (144 atoms): 2,086 s on 32 vCPUs (Intel Xeon).", "r²SCAN relaxation of the perfect supercell, and band edges in the primitive cell, in our DFT code (144 atoms): 17 s on 32 vCPUs (AMD EPYC)."]}